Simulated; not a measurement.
{"formula": "GeSbSe", "space_group": "C2/m", "property": "infrared spectrum", "method": {"name": "r²SCAN+rVV10, from the harmonic vibrations at Γ and the Born charges, with the response to a field in r²SCAN", "program": "dft", "known_error": "In our tests of r²SCAN on 200 measured infrared and Raman lines of 41 crystals, half of the frequencies were within 1.6% and nine in ten within 7%, soft ones worst, but no intensity was compared with a measurement."}, "notes": ["By symmetry, the optical modes are 6Ag + 3Bg, seen in Raman spectra alone; and 2Au + 4Bu, seen in infrared spectra alone.", "Only a few kinds of bond are examined in naming a mode's motion, so it may also stretch others.", "The lines are at their harmonic, transverse frequencies. Stability away from Γ wasn't calculated. Intensities are areas, averaged over directions and for a mole of the formula as it's written. A relative one has the largest as 100, and is null where symmetry forbids the line. Brackets give the direction of the field that is absorbed. Only the main shares of the kinetic energy are given.", "The values leave out spin–orbit coupling."], "caution": "Some of these results are doubtful; see the notes after them.", "values": {"infrared_active_lines": 6, "strongest_line_cm-1": null}, "structure": {"cell": {"a": 11.634, "b": 4.14, "c": 7.057, "beta": 91}, "sites": [["Ge", "4i", 0.0553, 0, 0.2965], ["Sb", "4i", 0.3859, 0, 0.9215], ["Se", "4i", 0.1418, 0, 0.6065]], "relaxed_in": "r²SCAN+rVV10", "starting_structure": "a calculated one from the Alexandria database"}, "ground_state": {"method": "r²SCAN+rVV10", "program": "dft", "energy_above_hull_meV_per_atom": 66, "magnetic_order": "none"}, "notes_on_the_results": {"notes": ["In r²SCAN+rVV10 the gap is only 0.21 eV, under the 0.3 eV that we ask of an infrared spectrum. So the spectrum's numbers are only as calculated, and none but the number of lines counts as a value.", "The Born charges, as means over directions and each element's atoms, are 2.14 for Ge, −0.50 for Sb and −1.64 for Se. A line's dipole needn't follow from the mean Born charges, since their principal values run from 0.96 to 3.18 for Ge, from −1.65 to 0.52 for Sb and from −2.84 to −0.63 for Se.", "The remaining notes are on the crystal's structure and ground state.", "Another structure of this formula, one built by analogy with a form of GeAsSe, in space group Pnna, lies 52 meV per atom below the crystal.", "In r²SCAN+rVV10, a gap as narrow as this crystal's is often half the real one, or less."]}, "run_times": {"this_property": ["r²SCAN+rVV10 finite-difference Γ-point phonons with their ground state (6 atoms, 144 k-points): 62 s on 16 vCPUs (Intel Xeon).", "r²SCAN DFPT permittivity and Born charges with their ground state (6 atoms, 144 k-points, 1,944-point k-mesh for the density and further k-points of its own for the field's response): 1.8 min on 16 vCPUs (Intel Xeon).", "Together these used 45 vCPU-minutes."]}}